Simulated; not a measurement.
{"formula": "Y4CON2", "space_group": "I4/mmm", "property": "relaxed structure and formation energy", "method": {"name": "r²SCAN", "program": "dft", "known_error": "On compounds other than oxides and halides in our tests, it missed measured formation enthalpies by 0.06 eV per atom and volumes by 1.6% on average. Its competing phases and elements may have used one too. Put on one zero, their energies agreed within 0.13 meV per atom in nine of ten, but about one magnetic run in fifty ended in another state."}, "notes": ["A learned potential took the relaxation's first steps, and DFT finished it. No distortion of lower symmetry was looked for, except any that an order of spins or orbitals brings, so the crystal may be unstable against one.", "The hull is built from a list of measured and predicted phases of these elements, in the same method. Most of those were relaxed by a learned potential and then loosely by DFT, which in a few left the potential's cell as it was.", "In our tests the cohesive energies of 22 transition metals missed by 0.4 eV per atom on average, and a compound carries its elements' errors in proportion.", "The states at the Fermi level are averaged over about 0.1 eV.", "A label such as Y1 counts that element's sites, in the structure's order.", "The formation energy is relative to hcp Y (ferromagnetic in r²SCAN, unlike the real metal; the moments lower that metal by about 40 meV per Y atom), graphite, O₂ molecules and N₂ molecules.", "Our list of phases has no other structure of this formula, so none was compared."], "caution": "Some of these results are doubtful; see the notes after them.", "structure": {"cell": {"a": 4.918, "c": 9.883}, "sites": [["Y", "4c", 0, 0.5, 0], ["Y", "4e", 0, 0, 0.2465], ["C", "2a", 0, 0, 0], ["O", "2b", 0, 0, 0.5], ["N", "4d", 0, 0.5, 0.25]], "relaxed_in": "r²SCAN", "before_relaxation": {"source": "a calculated one from the Alexandria database", "space_group": "I4/mmm", "cell": {"a": 4.936, "c": 9.933}, "sites": [["Y", "4c", 0, 0.5, 0], ["Y", "4e", 0, 0, 0.2468], ["C", "2a", 0, 0, 0], ["O", "2b", 0, 0, 0.5], ["N", "4d", 0, 0.5, 0.25]]}}, "values": {"formation_energy_eV_per_atom": -1.959, "energy_above_hull_meV_per_atom": 0, "cohesive_energy_eV_per_atom": 6.52, "band_gap_eV": 0.0, "states_at_fermi_level_per_eV_per_atom": 0.02, "unenhanced_sommerfeld_coefficient_mJ_per_K2_per_mol_of_atoms": 0.05, "density_g_per_cm3": 5.72, "volume_Å3_per_atom": 14.94, "magnetic_order": "none", "dimensions_of_bonding": 3, "is_polar": false, "nearest_neighbours_Å": {"Y–C": 2.44, "Y–N": 2.46, "Y–O": 2.46}, "neighbours": {"Y1": "2 C at 2.46 Å, 2 O at 2.46 Å and 2 N at 2.47 Å [YC₂O₂N₂ octahedron]", "Y2": "1 C at 2.44 Å, 4 N at 2.46 Å and 1 O at 2.51 Å [YCN₄O octahedron]", "C": "6 Y (2 at 2.44 and 4 at 2.46 Å)", "O": "6 Y (4 at 2.46 and 2 at 2.51 Å)", "N": "6 Y (4 at 2.46 and 2 at 2.47 Å)"}, "shortest_distances_of_other_pairs_Å": {"Y–Y": 3.46}, "lowest_mixture_of_other_formulas": [{"formula": "Y6ON5", "space_group": "C2/m", "share_of_atoms": 0.6, "formation_energy_eV_per_atom": -2.211, "structure_is_from": "Alexandria"}, {"formula": "Y2CO", "space_group": "C2/c", "share_of_atoms": 0.3, "formation_energy_eV_per_atom": -1.955, "structure_is_from": "Alexandria"}, {"formula": "Y3C4", "space_group": "P4/mnc", "share_of_atoms": 0.07, "formation_energy_eV_per_atom": -0.475, "structure_is_from": "the Materials Project"}, {"formula": "Y2C", "space_group": "R-3m", "share_of_atoms": 0.03, "formation_energy_eV_per_atom": -0.418, "structure_is_from": "the Materials Project"}], "energy_above_that_mixture_meV_per_atom": 0}, "notes_on_the_results": {"notes": ["Through its 2 C, 2 O and 2 N, Y1 shares edges with 12 Y, and corners with 6 Y (Y–O/C/N–Y 180°). Through its 1 C, 1 O and 4 N, Y2 shares edges with 12 Y, and corners with 6 Y (Y–C/N/O–Y 178 to 180°).", "No lower state came from starting with parallel spins.", "It has no gap, as the valence and conduction bands overlap, by at least 0.25 eV.", "Its bands, in r²SCAN, touch or overlap only slightly, and that functional can close a real gap."]}, "run_times": {"relaxation_and_ground_state": ["The learned potential PET-MAD, first guess at the structure, which DFT may not use (8 atoms): 14 s on 4 vCPUs (AMD EPYC).", "r²SCAN single point, 5 runs (8 atoms): from 9 s (75 k-points, spin-polarised) to 14 s (245 k-points, spin-polarised, light settings) on 4 vCPUs (AMD EPYC), summing to 58 s.", "r²SCAN relaxation (8 atoms, 400 k-points, 5 steps): 20 s on 4 vCPUs (AMD EPYC).", "r²SCAN single point with band energies, 3 runs (8 atoms, 400 k-points): from 11 s (bands at 23 k-points) to 20 s (bands at 199 k-points) on 4 vCPUs (AMD EPYC), summing to 44 s.", "r²SCAN single point with band energies (8 atoms, 400 k-points, bands at 548 k-points): 10 s on 16 vCPUs (AMD EPYC).", "Together these used 12 vCPU-minutes."]}}